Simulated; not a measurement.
{"formula": "Cu2SiSe3", "space_group": "Cc", "property": "point defect", "of": {"defect": "Si on Se's site", "site": ["Se", "4a", 0.3876, 0.0786, 0.143]}, "method": {"name": "HSE06 supercell at one k-point, with the atoms held where r²SCAN left them after a search in PBEsol, and corrected for its size", "program": "VASP 6.6.1, with our DFT code for the band gap and the permittivities, and pydefect 0.10.1 for the correction", "known_error": "This sort of defect wasn't checked systematically, but donors' levels deeper than 0.1 eV were 0.3 eV from measured ones on average, and anion vacancies' 0.5 eV."}, "notes": ["Only the nearest neighbours are listed, so longer bonds may be left out.", "The remaining notes are on the crystal's structure and ground state.", "r²SCAN puts Cu's and Ag's filled d levels too high, so such a compound's gap is typically 0.6 to 1.1 eV too narrow, and can close."], "caution": "Some of these results are doubtful; see the notes after them.", "values": {"host_band_gap_eV": 1.4, "stable_charges": [0, -1, -2], "further_charges_may_be_stable": true, "transition_levels": [{"charges": "0/-1", "above_valence_band_eV": null, "below_conduction_band_eV": null}, {"charges": "-1/-2", "above_valence_band_eV": null, "below_conduction_band_eV": null}]}, "structure": {"cell": {"a": 6.676, "b": 11.727, "c": 6.681, "beta": 108.48}, "sites": [["Cu", "4a", 0, 0.0867, 0], ["Cu", "4a", 0.0088, 0.2548, 0.5013], ["Si", "4a", 0.0262, 0.4151, 0.0227], ["Se", "4a", 0.3828, 0.4152, 0.1217], ["Se", "4a", 0.3876, 0.0786, 0.143], ["Se", "4a", 0.3875, 0.2418, 0.6251]], "relaxed_in": "r²SCAN", "starting_structure": "a calculated one from the Materials Project"}, "ground_state": {"method": "r²SCAN", "program": "our DFT code", "energy_above_hull_meV_per_atom": 19, "magnetic_order": "none"}, "notes_on_the_results": {"notes": ["Charges from 0 to −2 were calculated, in a supercell of 48 atoms whose images lie 10.2 Å apart. There, at one mean-value k-point, away from Γ, VASP relaxed eight defect structures with PBEsol, and then, with r²SCAN, the best at each charge that the defect held. A relaxation stops, often at its first step in the second functional, once it is predicted to gain under 4 meV more in the first or 8 meV in the second, and that gain is counted. One that runs out of steps may have up to 50 meV left. The size correction (after Kumagai and Oba) uses a static permittivity of 11.2 to 13.8 by axis. Of three sites it is on the one that is lowest at a charge of −2, by 1.14 and 1.25 eV in PBEsol. Its other charges were started only there, and on another site its levels may differ.", "VASP then ran HSE06 on three of the defect's structures and on the perfect cell, with the atoms held. Those are the states that were stable in r²SCAN or might become so, and the hybrid hasn't tested any other charge. The valence-band top is the perfect cell's highest level, moved by r²SCAN's step from its k-point to the true top, and the gap of 1.4 eV is HSE06's by our DFT code.", "A carrier is widely spread in the hybrid. In so small a cell its exchange with itself and the size correction then make its level too deep, so that isn't settled. In our tests such acceptors came out 0.15 to 0.35 eV deeper than measured.", "As the Fermi level rises through the gap, the defect's charge goes from 0 to −1, then −2. (0/−1) isn't settled, and came out 0.26 eV above the valence-band top and 1.13 eV below the conduction-band bottom. (−1/−2) isn't settled, and came out 1.06 eV above the valence-band top and 0.34 eV below the conduction-band bottom. No positive state was found to be stable in the gap.", "Counting from the valence-band top, the study from r²SCAN's energies, in the same gap, has (0/−1) not settled; (−1/−2) at 0.55 eV.", "At a charge of −2, it has 2 Cu at 2.25 Å and 2 Si at 2.29 Å, where Se had 2 Si at 2.38 to 2.41 Å and 2 Cu at 2.42 to 2.46 Å. At a charge of −1, with one unpaired electron and 61% of the atoms' spin on one Si and two Cu, it has 2 Cu at 2.27 to 2.30 Å and 2 Si at 2.32 Å, where Se had 2 Si at 2.38 to 2.41 Å and 2 Cu at 2.42 to 2.46 Å. At a charge of 0, it has 2 Cu at 2.28 to 2.33 Å and 2 Si at 2.32 Å, where Se had 2 Si at 2.38 to 2.41 Å and 2 Cu at 2.42 to 2.46 Å.", "At a charge of 0 a carrier has a wide orbital, which in so small a cell gains up to 0.13 eV too much by exchange with itself, so it may be bound that much less.", "No run was made at a positive charge, since the search stops where PBEsol shows no level of the defect's own for more holes, so such a state isn't ruled out."]}, "run_times": {"this_property": ["Our DFT code, r²SCAN single point (12 atoms, 36 k-points): 16 s on 4 vCPUs (AMD EPYC).", "Our DFT code, HSE06 single point with band energies (12 atoms, 4×4×4 k-mesh, bands at 1 k-point): 2.0 min on 16 vCPUs (AMD EPYC).", "Our DFT code, r²SCAN single point with band energies (12 atoms, 80 k-points, bands at 4 k-points): 26 s on 4 vCPUs (AMD EPYC).", "Our DFT code, r²SCAN DFPT Γ-point phonons, permittivity and Born charges with their ground state (12 atoms, 180 k-points, 180-point k-mesh for the density and further k-points of its own for the field's response): 3.1 min on 16 vCPUs (AMD EPYC).", "pydefect, finite-size charge corrections, 9 runs: 2 to 3 s each on 4 vCPUs (AMD EPYC), summing to 21 s.", "Its runs, timed or not, include those on the perfect crystal, and the semilocal search for the defect's structures."]}}